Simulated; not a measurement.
{"formula": "CaGe2O5", "space_group": "Pbam", "property": "point defect", "of": {"defect": "Al on Ge's site", "site": ["Ge", "4e", 0, 0, 0.2466]}, "method": {"name": "r²SCAN supercell at one k-point, searched from several starting structures in PBEsol, relaxed in VASP, given its energies by single points in our DFT code, corrected for its size, and set against HSE06's band edges", "program": "VASP 6.6.1 for the supercells' structures, with our DFT code for their energies, our DFT code for the band edges and the permittivity, and pydefect 0.10.1 for the correction", "known_error": "Twenty-four acceptors' levels were 0.26 eV from measured ones on average, and mostly too deep; formation energies were 0.5 eV off for Schottky and Frenkel pairs, nearly all in halides, and a like calculation of neutral oxygen vacancies was 0.8 eV off. All those tests but the oxygen vacancies' had VASP's energies for the supercells, and not our DFT code's. The cells weren't relaxed again in our DFT code, which would usually change the energies only slightly. A capture's relaxation and emission peak are more sensitive to that."}, "notes": ["Each charge's spin was chosen in PBEsol, at a k-point that splits degenerate levels, so a higher one may be the true one. Only the nearest neighbours are listed, so longer bonds may be left out. HSE06 often makes so wide a gap too narrow, by a few tenths of an eV or, in the widest, by over 2 eV, so levels may lie further from one edge or both than is given, and one just inside the true gap may be missed. The edges' error also passes into the formation energies of charged states, and of those with a shallow or localised carrier.", "The remaining notes are on the crystal's structure and ground state.", "The measured crystal that matches it was made under high pressure, and may be only metastable at normal pressure.", "The gap in r²SCAN is typically 20 to 30% too narrow, by our tests."], "caution": "Some of these results are doubtful; see the notes after them.", "structure": {"cell": {"a": 7.314, "b": 8.294, "c": 5.722}, "sites": [["Ca", "4g", 0.1352, 0.3337, 0], ["Ge", "4e", 0, 0, 0.2466], ["Ge", "4h", 0.1086, 0.6458, 0.5], ["O", "4f", 0, 0.5, 0.2918], ["O", "4g", 0.1573, 0.0552, 0], ["O", "4h", 0.1567, 0.0719, 0.5], ["O", "8i", 0.1057, 0.7926, 0.2602]], "relaxed_in": "r²SCAN", "starting_structure": "a measured one from the Crystallography Open Database"}, "values": {"host_band_gap_eV": 4.88, "stable_charges": [0, -1], "further_charges_may_be_stable": true, "transition_levels": [{"charges": "0/-1", "above_valence_band_eV": 1.34, "below_conduction_band_eV": 3.53}], "formation_energy_with_fermi_level_at_valence_band_top_eV": {"0": 2.07, "-1": 3.41}, "formation_energy_with_fermi_level_in_mid_gap_eV": 0.97, "growth_for_these_energies": {"favours_the_defect": "most", "chemical_potentials_from_elements_at_0_K_eV": {"Al": -6.93, "Ge": -3.25}, "in_equilibrium_with": ["O₂ gas at 1000 K and 1 bar", "solid GeO₂ from the Materials Project", "solid Ca₃Al₂Ge₃O₁₂ from the Materials Project"]}, "unpaired_electrons": {"0": 1, "-1": 0}, "capture_of_a_carrier": {"charge_before": 0, "captures": "electron", "zero_phonon_line_eV": 3.53, "relaxation_energy_eV": null, "mean_phonon_energy_meV": null, "huang_rhys_factor": null, "classical_barrier_to_nonradiative_capture_eV": null, "emission_peak_if_radiative_eV": null, "emission_width_at_300_K_eV": null}}, "ground_state": {"method": "r²SCAN", "program": "our DFT code", "energy_above_hull_meV_per_atom": 0, "magnetic_order": "none"}, "notes_on_the_results": {"notes": ["Charges from +1 to −1 were calculated, in a supercell of 128 atoms whose images lie 11.4 Å apart. There, at one mean-value k-point, away from Γ, VASP relaxed eight defect structures with PBEsol, and then, with r²SCAN, the best at each charge that the defect held. A relaxation stops, often at its first step in the second functional, once it is predicted to gain under 4 meV more in the first or 8 meV in the second, and that gain is counted. One that runs out of steps may have up to 50 meV left. The size correction (after Kumagai and Oba) uses a static permittivity of 9.2 to 10.8 by axis. Of two sites it is on the one that is lowest at a charge of −1, by 0.15 eV in PBEsol. Its other charges were started only there, and on another site its levels may differ.", "Aligned by the mean electrostatic potential, HSE06's valence-band top lies 0.79 eV below r²SCAN's, and its conduction-band bottom 0.33 eV above r²SCAN's, whose gap is 3.76 eV with the supercell's settings. Unless it is said below, a deep level stays put while those edges move, so its depth changes by that edge's shift.", "The formation energies and levels are from single points in our DFT code with r²SCAN, at the same k-point, on the structures that VASP relaxed: the perfect cell's and the defect's at charges of +1, 0 and −1. The elements' energies are our DFT code's too, as the chemical potentials are. The structures, the spins, the orbitals that decide which states count and the relaxation that follows a capture are VASP's. So are r²SCAN's own gap and band edges above.", "At a charge of −1, it has 6 O at 1.89 to 1.94 Å, where Ge had 6 O at 1.88 to 1.94 Å. At a charge of 0, with one unpaired electron and 84% of the atoms' spin on two O, it has 6 O at 1.88 to 1.91 Å, where Ge had 6 O at 1.88 to 1.94 Å. At a charge of +1, with two unpaired electrons and 54% of the atoms' spin on three O, it has 6 O at 1.86 to 1.90 Å, where Ge had 6 O at 1.88 to 1.94 Å.", "At a charge of 0 the defect can capture an electron from the conduction-band bottom, which frees 3.53 eV. The energy that the atoms then give to phonons is too sensitive to the small forces that were left on the initial structure, so it isn't given, and nor is what follows from it. Any error in HSE06's gap passes into these energies.", "At a charge of +1, but for the move of the valence-band top to HSE06's, holes are bound hardly more deeply than in the perfect crystal, if at all, and may lie on the host. So that charge isn't counted. Whether a charge more positive than 0 is stable isn't known, since that turns on an energy that this method can't give.", "These numbers aren't settled, and are only for information. With the Fermi level at the valence-band top, the formation energy came out at 1.36 eV at a charge of +1. Counted from the valence-band top, the runs put the level (+1/0) at 0.71 eV.", "O₂ is taken as no richer than at 1000 K and 1 bar, and all else is at 0 K. With the Fermi level less than 1.46 eV below the conduction-band bottom its energy is below zero, so it would form until it had pushed the Fermi level back."]}, "run_times": {"this_property": ["Our DFT code, r²SCAN single point, 5 runs: from 15 s (32 atoms, 24 k-points) to 3.1 min (128 atoms, 1 k-point, spin-polarised, charged cell) on 4 vCPUs, summing to 8.1 min.", "Our DFT code, HSE06 single point with band energies (32 atoms, 16 k-points, bands at 1 k-point): 75 s on 16 vCPUs (AMD EPYC).", "Our DFT code, r²SCAN single point with band energies (32 atoms, 60 k-points, bands at 4 k-points): 20 s on 4 vCPUs (AMD EPYC).", "Our DFT code, r²SCAN DFPT Γ-point phonons, permittivity and Born charges with their ground state (32 atoms, 24 k-points, further k-points of its own for the field's response): 90 s on 16 vCPUs (AMD EPYC).", "pydefect, finite-size charge corrections, 10 runs: 2 to 3 s each on 4 vCPUs, summing to 25 s.", "Its runs, timed or not, include those on the perfect crystal, and any on an element, but not those behind its hull of competing phases."]}}